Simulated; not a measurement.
{"formula": "NaGa(NH2)4", "space_group": "P2_1/c", "property": "refractive index and optical absorption", "method": {"name": "r²SCAN+rVV10 by independent particles, moved to HSE06's gap, without excitons, local fields, phonons or spin–orbit coupling", "program": "dft", "known_error": "In our tests on 54 crystals with direct gaps over 1.2 eV, it missed the refractive index measured below the gap by 3% on average, while Abbe numbers were about a quarter too high, and absorption near the edge was often only half the measured."}, "notes": ["Local fields would lower the index and the absorption most for light polarised perpendicular to its layers. In our tests on four layered semiconductors, that index less the one within the layers was 0.2 to 0.6 too high, so a large birefringence may be half the real one, and a small one many times too small or of the wrong sign.", "The remaining notes are on the crystal's structure and ground state.", "The gap in r²SCAN+rVV10 is typically 20 to 30% too narrow, by our tests."], "caution": "The crystal's structure or ground state is in some doubt; see the notes after the results.", "values": {"refractive_index_at_long_wavelengths": 1.59, "electronic_permittivity": 2.52, "refractive_index_at_589_nm": 1.61, "refractive_index_at_589_nm_by_polarisation": {"along b": 1.59, "at 17° from c": 1.61, "at 12° from a": 1.62}, "birefringence_at_long_wavelengths": 0.029, "birefringence_at_589_nm": 0.035, "abbe_number": 40, "onset_of_direct_absorption_at_1_per_μm_eV": 4.58, "onset_above_band_gap_eV": 0.07, "onset_of_direct_absorption_at_10_per_μm_eV": 5.85, "direct_absorption_at_589_nm_per_μm": 0, "efficiency_of_an_ideal_solar_cell_0.5_μm_thick_by_direct_absorption_percent": 0.0}, "structure": {"cell": {"a": 7.211, "b": 5.69, "c": 13.078, "beta": 94.91}, "sites": [["Na", "4e", 0.1888, 0.3241, 0.1725], ["Ga", "4e", 0.2776, 0.6597, 0.3568], ["N", "4e", 0.0834, 0.7581, 0.4402], ["N", "4e", 0.2294, 0.7456, 0.2154], ["N", "4e", 0.2508, 0.177, 0.8555], ["N", "4e", 0.5266, 0.7521, 0.403], ["H", "4e", 0.1117, 0.5757, 0.9657], ["H", "4e", 0.0967, 0.6602, 0.5056], ["H", "4e", 0.191, 0.2366, 0.918], ["H", "4e", 0.0984, 0.6931, 0.6962], ["H", "4e", 0.3181, 0.8692, 0.1918], ["H", "4e", 0.3718, 0.2681, 0.8535], ["H", "4e", 0.53, 0.5729, 0.92], ["H", "4e", 0.4361, 0.1734, 0.0283]], "relaxed_in": "r²SCAN+rVV10", "starting_structure": "a calculated one from the Materials Project"}, "ground_state": {"method": "r²SCAN+rVV10", "program": "dft", "energy_above_hull_meV_per_atom": 1, "magnetic_order": "none"}, "notes_on_the_results": {"notes": ["Every transition is moved up by 1.09 eV, which makes the least direct gap 4.52 eV, as in HSE06. That is also its band gap, to within 0.02 eV.", "The transition across r²SCAN+rVV10's least direct gap, at Γ, is allowed: its Kane energy 2|p|²/m is 1.59 eV, as a mean over polarisations. That is summed over the 3 transitions within about 0.03 eV of the lowest.", "Some polarisation reaches 1 per μm at 4.56 eV, and at 4.68 eV all of them do, a spread of 0.12 eV. The first polarisation lies at 42° from c and the last at 47° from a, 90° apart.", "Up to 12 eV, the mean ε₂, smoothed, has a peak of 2.4 at 11.2 eV.", "The onsets share the error of HSE06's gap. In our tests on crystals other than halides to which it gave 4 to 6 eV, HSE06 missed 14 measured band gaps by 0.4 eV on average, nearly always too narrow, and 28 edges of absorption by as much, either way.", "The remaining notes are on the crystal's structure and ground state.", "The crystal's relaxation moved far from the starting structure."]}, "run_times": {"this_property": ["HSE06 single point with band energies (56 atoms, 12 k-points, bands at 7 k-points): 49 s on 16 vCPUs (AMD EPYC).", "r²SCAN+rVV10 single point with independent-particle optics, 2 runs (56 atoms, 36 k-points): 23 s (1 k-point for the optics, 78 empty bands) and 3.8 min (132 empty bands) on 16 vCPUs (AMD EPYC).", "Together these used 80 vCPU-minutes."]}}